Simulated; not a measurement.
{"what": "The passage of one Au atom through monolayer 1H-MoS₂ with two S vacancies, one in each face and as close as they can be, at 4% biaxial tension.", "series": ["Metals through monolayer 1H-MoS₂ with two S vacancies, one in each face and as close as they can be, at 4% biaxial tension (the metal changes)", "Au through monolayer 1H-MoS₂ with two S vacancies, one in each face and as close as they can be, under biaxial tension (the strain changes)"], "method": "Plane-wave PAW DFT in our DFT code, with a smooth cutoff about 450 eV, Gaussian smearing of 0.01 eV, a dipole correction and a search for lower electronic states at each minimum and top. Structures, and every value that names no other method, are from r²SCAN+rVV10 on Γ alone, at its own lattice constant. The values of HSE06+rVV10, rev-vdW-DF2, RPBE are single points at those structures, and not their own minima or saddles. HSE06's rVV10 has our DFT code's own fitted damping. RPBE has no dispersion. VASP 6.6.1 repeated r²SCAN+rVV10's single points with its own PAW datasets, at 600 eV. Each value under energies includes the change that r²SCAN+rVV10 gave on a Γ-centred 3×3 k-mesh. The periodic cell is neutral, with one guest, and the sheet free-standing, with no substrate, metal film or field. Energies are static, with no zero-point or thermal terms, and with collinear spin and no spin–orbit coupling.", "search": "The learned potential PET-MAD-S 1.6 proposed the structures: it dropped the atom on up to ten spots of each face (or of one, where they're alike) and put it at 16 random places in the sheet, all within 2.5 Å of the defect's middle, and relaxed 8 ways through, of which 2 had their minima relaxed in DFT. The minima and tops given here were then relaxed in r²SCAN+rVV10, with every atom free and the cell fixed, the tops by a climbing elastic band. The atom was also dropped into the widest channel in r²SCAN+rVV10 itself. The path is the lowest over all those hops, which may be joined through copies by symmetry. Hops that looked far lower than the highest weren't climbed. No path was tried on which the atom stays behind in place of one of the sheet's, so a lower route may exist.", "lab_check": "The barriers are unchecked, as we found no measured one for a metal's passage through a known opening. Against related measurements, mostly on supported sheets or bulk crystals, r²SCAN+rVV10 missed two of our marks. Taking a top under the free atom's energy plus 0.3 eV as passable, it gave 4 of 5 reported outcomes (3 of them inferred with DFT's help), but not the only one that was blocked, Au at bilayer silica. For K on graphene it gave a binding 46% (0.46 eV) stronger, and a height just over 7% lower, than those on graphite, against marks of 25% and 7%. It met our marks on 6 bond lengths in graphene's holes (1.2% off on average; 4 are EXAFS fits of N-doped carbon powders) and on adatoms' sites and magnetism (5 of 6 right, but not Co's site).", "known_errors": "The search can miss a lower path or minimum. A second one, with other random starts and twice the effort, moved 5 of 58 random cases' barriers by over 0.1 eV: one down by 0.4 eV (53%), and four up by 8 to 14%. Another learned potential led DFT to a barrier over 0.1 eV lower in 2 of 27 (by 4 to 5%), and to such a deeper minimum in 1 of 28 (by 7% of its binding). Cells about twice as large moved 10 barriers by 0.05 eV on average (1.5% of their mean, but 45% of the smallest), and their binding energies by up to 7%, though the cases that depend most on the k-mesh weren't among them. In 4 cases VASP, on the same structures, differed by up to 0.02 eV in the barrier (at most 8%) and up to 0.13 eV in the binding energy (29% of that one).", "definitions": "A minimum counts if the guest has pulled none of the sheet's atoms from its place and lies within 3.3 Å of the defect's axis, or else only where no other was found. A landing is the lowest such one that an atom dropped from that side relaxed into, which can lie within the sheet, or at which the proposed paths stopped at over 2.1 Å from the middle on that side, if the way from there has the same top. A barrier is the path's top over that landing, so it leaves out the energy to get away again afterwards. The binding energy is the free atom's and the empty sheet's, less that of the deepest minimum that counts, which needn't lie on the path. A height is over the sheet's middle plane, as that lies about the atom. The solid metal is fcc Au.", "empty_sheet": {"cell": "Mo27S52", "unstrained_lattice_constant_A": 3.172, "faces_are_alike": true, "widest_straight_channel_radius_to_the_nuclei_A": 1.82, "cell_moment_muB": {"r²SCAN+rVV10": 0.0, "HSE06+rVV10": 0.0, "rev-vdW-DF2": 0.0, "RPBE": 0.0, "r²SCAN+rVV10 in VASP": 0.0}, "highest_filled_and_lowest_empty_level_from_the_upper_vacuum_eV": {"r²SCAN+rVV10": [-5.85, -5.18], "HSE06+rVV10": [-6.15, -5.05]}, "about": "This is the lowest form that was found from starts near the plain cut. One whose atoms have hopped to other sites could be lower.", "largest_move_as_the_opening_relaxed_A": 0.15}, "free_atom_moment_muB": {"r²SCAN+rVV10": 1.0, "HSE06+rVV10": 1.0, "rev-vdW-DF2": 1.0, "RPBE": 1.0, "r²SCAN+rVV10 in VASP": 1.0}, "outcome": "In r²SCAN+rVV10 the opening holds the atom 2.7 eV more tightly than the perfect sheet does, so getting away costs more than passing.", "energies": {"barrier_from_above_eV": {"r²SCAN+rVV10": 1.04, "HSE06+rVV10": 0.86, "rev-vdW-DF2": 1.21, "RPBE": 1.58}, "binding_energy_eV": {"r²SCAN+rVV10": 3.82, "HSE06+rVV10": 3.99, "rev-vdW-DF2": 3.32, "RPBE": 2.37}, "top_over_the_free_atom_eV": {"r²SCAN+rVV10": -2.78, "HSE06+rVV10": -3.12, "rev-vdW-DF2": -2.11, "RPBE": -0.78, "r²SCAN+rVV10 in VASP": -2.7}, "deepest_minimum_over_the_solid_metal_eV": {"r²SCAN+rVV10": 0.0}, "top_over_the_solid_metal_eV": {"r²SCAN+rVV10": 1.04}, "deepest_minimum_over_an_adatom_on_the_perfect_sheet_eV": {"r²SCAN+rVV10": -2.74, "HSE06+rVV10": -3.16, "rev-vdW-DF2": -2.38, "RPBE": -1.98}, "top_over_an_adatom_on_the_perfect_sheet_eV": {"r²SCAN+rVV10": -1.71, "HSE06+rVV10": -2.29, "rev-vdW-DF2": -1.17, "RPBE": -0.4}}, "agreement": {"barrier_from_above": "The 4 functionals span 0.72 eV (69% of r²SCAN+rVV10's value), and agree on the sign.", "binding_energy": "The 4 functionals span 1.62 eV (42% of r²SCAN+rVV10's value), and agree on the sign.", "top_over_the_free_atom": "The 4 functionals span 2.34 eV (84% of r²SCAN+rVV10's value), and agree on the sign."}, "rates": {"about": "log₁₀ of the passages a second of an atom at the upper landing, by Arrhenius's law with an assumed, and not calculated, attempt frequency of 10¹³ per second. It leaves out getting away on the far side, and the atom's leaving by easier ways.", "at_100_C": {"r²SCAN+rVV10": -1.0, "HSE06+rVV10": 1.4, "rev-vdW-DF2": -3.3, "RPBE": -8.3, "spread_in_decades": 9.7}, "at_400_C": {"r²SCAN+rVV10": 5.2, "HSE06+rVV10": 6.6, "rev-vdW-DF2": 3.9, "RPBE": 1.2, "spread_in_decades": 5.4}}, "landing_from_above": {"height_A": 1.95, "nearest_neighbours_A": {"Mo": [2.71, 2.72, 2.72]}, "guest_hirshfeld_moment_muB": 0.02, "guest_bader_charge_e": -0.28, "largest_move_of_a_sheet_atom_A": 0.19, "cell_moment_muB": {"r²SCAN+rVV10": 1.0, "HSE06+rVV10": 1.0, "rev-vdW-DF2": 1.0, "RPBE": 1.0}, "highest_filled_and_lowest_empty_level_from_the_upper_vacuum_eV": {"r²SCAN+rVV10": [-5.51, -4.99], "HSE06+rVV10": [-6.0, -4.89]}}, "top_of_the_path": {"height_A": 0.0, "nearest_neighbours_A": {"Mo": [2.4, 2.4, 2.45]}, "guest_hirshfeld_moment_muB": 0.01, "guest_bader_charge_e": -0.71, "largest_move_of_a_sheet_atom_A": 0.68, "cell_moment_muB": {"r²SCAN+rVV10": 1.0, "HSE06+rVV10": 1.0, "rev-vdW-DF2": 1.0, "RPBE": 1.0, "r²SCAN+rVV10 in VASP": 1.0}, "highest_filled_and_lowest_empty_level_from_the_upper_vacuum_eV": {"r²SCAN+rVV10": [-5.92, -5.35], "HSE06+rVV10": [-6.23, -5.39]}, "energy_of_bending_the_sheet_alone_eV": 2.1}, "path": {"about": "From above to below, in r²SCAN+rVV10, without the finer mesh. Energies count from the landing from above, and the images' include the smearing's entropy.", "steps": [{"minimum_eV": 0.0, "height_A": 1.95, "nearest_neighbours_A": {"Mo": [2.71, 2.72, 2.72]}}, {"hop": "climbed", "top_eV": 1.08, "images_height_A": [1.95, 1.48, 0.77, 0.0, -0.57, -1.24, -1.67, -1.95], "images_eV": [0.0, 0.47, 0.94, 1.08, 1.01, 0.74, 0.21, 0.0], "images_cell_moment_muB": [1.0, 1.0, 1.0, 1.0, 1.0, 1.0, 1.0, 1.0]}, {"minimum_eV": 0.0, "height_A": -1.95, "nearest_neighbours_A": {"Mo": [2.71, 2.72, 2.72]}}], "crosses_this_far_from_the_axis_A": 0.1, "higher_paths_tops_eV": [1.23]}, "structures": {"about": "Cartesian positions in Å, from r²SCAN+rVV10, of the guest and of 24 of the sheet's atoms about its way.", "cell": [[14.847, 8.572, 0.0], [-14.847, 8.572, 0.0], [0.0, 0.0, 17.0]], "empty": ["Mo 3.23 -1.87 0.00", "Mo 1.52 0.88 0.00", "S 3.18 0.02 1.52", "S 3.18 0.02 -1.52", "Mo 4.91 0.96 0.00", "Mo -1.52 0.88 0.00", "Mo -3.28 3.77 0.00", "S -1.61 2.75 1.52", "S -1.61 2.75 -1.52", "Mo 0.00 3.73 0.00", "S 1.61 2.75 1.52", "S 1.61 2.75 -1.52", "Mo 3.28 3.77 0.00", "Mo -1.62 -4.73 0.00", "Mo -3.23 -1.87 0.00", "S -1.57 -2.77 1.52", "S -1.57 -2.77 -1.52", "Mo 1.62 -4.73 0.00", "Mo 0.00 -1.75 0.00", "S 1.57 -2.77 1.52", "S 1.57 -2.77 -1.52", "Mo -4.91 0.96 0.00", "S -3.18 0.02 1.52", "S -3.18 0.02 -1.52"], "landing_from_above": ["Au 0.00 0.02 1.98", "Mo 3.27 -1.89 0.01", "Mo 1.70 0.92 0.06", "S 3.31 0.00 1.55", "S 3.26 0.01 -1.51", "Mo 4.96 0.95 0.00", "Mo -1.70 0.92 0.06", "Mo -3.30 3.80 0.00", "S -1.65 2.84 1.53", "S -1.63 2.78 -1.49", "Mo 0.00 3.79 0.01", "S 1.65 2.84 1.53", "S 1.63 2.78 -1.49", "Mo 3.30 3.80 0.00", "Mo -1.64 -4.75 0.00", "Mo -3.27 -1.89 0.01", "S -1.63 -2.84 1.54", "S -1.60 -2.79 -1.50", "Mo 1.64 -4.75 0.00", "Mo 0.00 -1.88 0.05", "S 1.63 -2.84 1.54", "S 1.60 -2.79 -1.50", "Mo -4.96 0.95 0.00", "S -3.32 0.00 1.55", "S -3.26 0.01 -1.51"], "top_of_the_path": ["Au 0.00 0.06 0.00", "Mo 3.32 -1.91 0.00", "Mo 2.14 1.16 0.00", "S 3.48 -0.01 1.57", "S 3.48 -0.01 -1.57", "Mo 5.09 0.93 0.00", "Mo -2.14 1.16 0.00", "Mo -3.35 3.91 0.00", "S -1.72 2.97 1.53", "S -1.72 2.97 -1.53", "Mo 0.00 3.84 0.00", "S 1.72 2.97 1.53", "S 1.72 2.97 -1.53", "Mo 3.35 3.91 0.00", "Mo -1.72 -4.84 0.00", "Mo -3.32 -1.91 0.00", "S -1.72 -2.97 1.55", "S -1.72 -2.97 -1.55", "Mo 1.72 -4.85 0.00", "Mo 0.00 -2.39 0.00", "S 1.72 -2.97 1.55", "S 1.72 -2.97 -1.55", "Mo -5.09 0.93 0.00", "S -3.48 -0.01 1.57", "S -3.48 -0.01 -1.57"]}, "run_times": ["relaxation with r²SCAN+rVV10 in our DFT code (3 atoms): 6 s on 8 vCPUs (AMD EPYC).", "starting structures, relaxed by the learned potential PET-MAD-S 1.6 (79 atoms): 63 s on 4 vCPUs (AMD EPYC).", "r²SCAN+rVV10 relaxations in our DFT code, with searches for lower electronic states, 19 runs (79 to 80 atoms): 174 to 722 s each on 16 vCPUs (AMD EPYC, Intel Xeon).", "a search for resting places and paths, by the learned potential PET-MAD-S 1.6 (80 atoms): 743 s on 8 vCPUs (AMD EPYC).", "r²SCAN+rVV10 climbing elastic band in our DFT code, with a search for lower electronic states at its top, 2 runs (80 atoms): 4,445 to 4,670 s each on 16 vCPUs (Intel Xeon).", "single points in our DFT code, with searches for lower electronic states, by r²SCAN+rVV10, rev-vdW-DF2, RPBE, 4 runs (1 to 80 atoms): 32 to 1,880 s each on 16 vCPUs (AMD EPYC, Intel Xeon).", "HSE06+rVV10 single point in our DFT code, started from r²SCAN+rVV10's, with searches for lower electronic states, 2 runs (80 atoms): 37 to 47 s each on one H100.", "single points in our DFT code, with searches for lower electronic states, by r²SCAN+rVV10 (79 atoms): 469 s on 16 vCPUs (AMD EPYC).", "HSE06+rVV10 single point in our DFT code, started from r²SCAN+rVV10's, with searches for lower electronic states, 2 runs (1 to 79 atoms): 14 to 59 s each on one H200.", "r²SCAN+rVV10 relaxation of the solid metal in our DFT code (1 atoms): 7 s on 8 vCPUs (AMD EPYC)."]}